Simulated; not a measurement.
{"material": "amorphous SiO₂/largely crystalline HfO₂ with an oxide layer of 50% Tc and 50% Yb", "family": "dipole layers between amorphous silica and largely crystalline hafnia", "design": {"dopant": "Tc", "codopant": "Yb", "share": 50}, "added_cations_1e14_per_cm2": {"Tc": 3.63, "Yb": 3.63}, "method": "Learned potentials made this structure. NEP89 quenched the two films, and PET-MAD relaxed them, and then, with every mass set to 25 u, melted the middle of the stack at 5000 K, held it at 3200 K for 4.5 ps, cooled it to 1400 K in 9 ps and then to 100 K, and relaxed it. r²SCAN in VASP at 420 eV (PAW, Γ point, dipole correction) then relaxed it for up to 12 steps, towards 0.12 eV/Å. Atoms tagged 0 stayed where the potentials put them, and those tagged 2 moved as one body. A threshold shift is the vacuum step of a blank, which is the same stack with a layer of HfO₂, less this stack's. The learned potential is poor for open 4f shells, so it melted Lu in place of Yb, and only the DFT relaxation tells the two apart. There Yb is trivalent, with its 4f electrons held in the core, so their levels are left out of the gap. In trials with Tc alone, no chain of bonds joined the silica to the hafnia in 8 of 11 cells. The shift of such a cell is that of two separate faces with the oxide between them, and not of a bonded gate stack. Our DFT code has no PAW file of Eu, Gd or Yb with 4f in the core, so VASP calculated these cells. The undoped ones are our DFT code's.", "check_against_measurements": "This method missed its check: for six elements, differences between mean shifts were 0.32 V off, where 0.25 was allowed and predicting no change gives 0.44. That supports a large change's direction, and not its size. The other quantities are unchecked. No measured shift was compared for Tc. No measured shift was compared for Yb.", "limits": "There is no silicon channel, gate metal or fixed charge, and the layer was put at the interface by hand. The potentials have no explicit long-range electrostatics. PET-MAD's energies favour large dipoles more than r²SCAN's do, so it probably exaggerates differences between layers. The slab's free faces can set its gap. The melt's height is fixed by an assumed volume for each oxide, which the added thickness mostly repeats.", "note": "This is one small glass. Its step scatters from glass to glass by 0.6 to 1.2 V, depending on the layer, so only the mean of many is a prediction. A state's shares are of its weight inside VASP's PAW spheres, and another division would give other shares.", "zero_of_the_shifts": "The blank only adds HfO₂ to HfO₂, which should shift nothing, yet its vacuum step lies 0.26 ± 0.05 V from that of the stack with no layer, for an unknown cause. So the zero of these shifts is unsure by about that much, and those from the blank were mostly more negative than the measured ones.", "r2SCAN": {"vacuum_step_hafnia_less_silica_eV": -3.283, "slab_gap_eV": 0.87, "highest_filled_state_shares": {"Si": 0.01, "O": 0.93, "Hf": 0.0, "Yb": 0.06, "Tc": 0.0}, "lowest_empty_state_shares": {"Si": 0.0, "O": 0.36, "Hf": 0.04, "Yb": 0.0, "Tc": 0.6}, "threshold_shift_V": 1.682, "largest_force_left_eV_per_angstrom": 0.279, "dopants": {"Tc": {"effective_coordination_number": 3.97, "oxygen_bond_angstrom": 1.718, "share_of_its_oxygens_on_Si": 0.0, "share_of_its_oxygens_on_Hf": 0.35}, "Yb": {"effective_coordination_number": 4.71, "oxygen_bond_angstrom": 2.14, "share_of_its_oxygens_on_Si": 0.3, "share_of_its_oxygens_on_Hf": 0.45}}, "Si_O_Si_bridges": 43, "oxygens_on_one_Si": 10, "O_O_bonds": 0}, "structure_from_the_learned_potentials": {"cell_angstrom": [10.5, 10.5, 31.0], "elements": "Si Si Si Si O Si O O O O O O O O Si O Si O O O O Si Si O Si O Si Si O Si O Si O O Si O O Si Si O Si O O O Si O Si O O O O O O O O Si O O O Si O O O O O O Si O O O Si O O O O Hf Hf Hf O O Hf O Hf O Hf O O Hf O O Hf Hf O O Hf Hf O O Hf Hf O O O O Hf O O Hf O Hf O O Hf O O O O O O O Hf O O O O Hf Hf O O O O O Hf Hf O O O O O O O O Hf Hf O O Yb O O O O O O O O O O Tc O O O Yb O Tc O O Tc O Yb Tc Yb O", "tags": "1011010101001010100110011001000000101001000111001101111100101101010111101222222221111221111221211111112211122121212122121112112122111222121222221111111111111111111111111111", "positions_angstrom": [[5.157, 9.855, 11.96], [0.029, 0.477, 6.365], [1.239, 8.66, 16.817], [1.355, 0.991, 9.994], [0.359, 4.674, 5.726], [9.324, 2.438, 11.103], [9.82, 3.483, 7.748], [8.435, 1.225, 11.702], [0.684, 6.24, 7.936], [6.784, 9.588, 11.971], [0.181, 1.954, 5.714], [3.672, 9.9, 8.017], [10.165, 7.585, 10.246], [10.15, 7.222, 5.737], [4.425, 3.976, 9.65], [7.643, 7.976, 5.815], [10.284, 6.233, 9.323], [6.54, 6.491, 7.613], [8.519, 3.264, 5.445], [4.828, 10.224, 10.388], [1.396, 8.499, 12.168], [5.299, 6.483, 8.625], [2.772, 0.63, 7.416], [0.664, 8.007, 21.62], [8.201, 10.137, 11.418], [7.267, 3.893, 7.667], [9.726, 9.904, 8.886], [2.024, 5.072, 10.978], [4.418, 3.445, 8.116], [9.18, 8.419, 6.242], [9.658, 9.838, 5.566], [4.358, 3.107, 6.546], [4.987, 6.878, 5.534], [2.139, 1.494, 8.644], [0.784, 3.498, 13.235], [1.559, 10.446, 6.574], [4.191, 8.534, 12.29], [0.732, 6.16, 6.306], [6.57, 6.749, 6.025], [5.281, 8.002, 9.172], [3.713, 6.039, 6.197], [9.44, 8.628, 7.86], [3.912, 6.239, 7.801], [4.714, 2.986, 10.853], [4.17, 9.162, 9.363], [2.717, 6.358, 11.663], [8.556, 4.02, 8.622], [9.779, 0.637, 7.81], [4.798, 0.544, 12.945], [9.922, 6.881, 12.859], [2.232, 6.563, 5.804], [0.136, 2.017, 10.292], [5.404, 5.307, 9.717], [9.404, 9.325, 12.125], [8.413, 3.271, 10.053], [10.355, 8.036, 11.845], [7.074, 5.351, 5.374], [8.817, 5.601, 8.945], [9.859, 3.254, 12.438], [9.993, 3.36, 6.137], [0.535, 5.246, 10.393], [2.32, 0.93, 11.237], [3.708, 4.437, 5.849], [0.62, 10.047, 9.685], [3.584, 1.677, 6.457], [1.965, 3.92, 12.168], [7.146, 3.866, 6.043], [2.888, 4.492, 9.788], [2.888, 8.42, 10.022], [8.406, 9.987, 9.811], [2.819, 7.986, 11.583], [5.812, 2.971, 5.812], [1.484, 2.139, 13.882], [0.665, 6.581, 25.573], [7.668, 6.581, 25.566], [4.168, 10.462, 24.095], [5.917, 2.627, 25.196], [7.668, 10.464, 24.097], [5.917, 4.097, 23.803], [9.42, 6.626, 23.61], [9.417, 2.626, 25.202], [1.809, 0.732, 19.721], [2.219, 1.719, 21.463], [7.18, 7.963, 21.613], [0.639, 1.389, 15.562], [5.919, 6.625, 23.61], [9.418, 4.098, 23.812], [3.884, 7.767, 18.767], [9.355, 6.258, 20.239], [5.993, 4.319, 20.493], [9.571, 4.428, 21.068], [7.668, 5.212, 24.093], [7.664, 3.774, 25.623], [0.338, 2.574, 21.282], [0.668, 5.214, 24.098], [6.043, 6.158, 21.535], [4.167, 2.593, 21.459], [4.114, 3.064, 15.102], [0.813, 9.428, 20.091], [4.027, 4.196, 20.057], [0.586, 4.52, 14.429], [7.424, 0.286, 22.038], [2.414, 1.378, 23.613], [2.416, 9.35, 23.812], [0.704, 2.333, 18.879], [7.256, 2.388, 16.12], [10.088, 2.14, 17.074], [0.666, 10.464, 24.099], [5.919, 1.374, 23.613], [6.195, 2.179, 21.612], [2.414, 6.629, 23.615], [2.56, 8.438, 20.046], [4.168, 5.213, 24.094], [6.86, 2.629, 13.43], [4.169, 6.579, 25.568], [6.192, 2.252, 18.481], [9.416, 9.349, 23.807], [4.168, 3.772, 25.621], [4.231, 10.359, 22.022], [5.918, 9.347, 23.806], [9.33, 0.962, 21.391], [4.903, 7.611, 20.723], [4.115, 5.369, 21.943], [0.667, 1.332, 25.573], [7.519, 4.721, 17.705], [9.199, 7.58, 21.618], [2.417, 2.626, 25.199], [3.248, 5.935, 19.442], [7.666, 9.023, 25.623], [0.664, 9.024, 25.624], [8.119, 2.735, 21.232], [9.548, 1.21, 19.396], [5.762, 9.447, 21.172], [2.416, 7.877, 25.2], [4.168, 9.021, 25.622], [0.668, 3.774, 25.626], [8.48, 4.391, 14.814], [7.668, 1.332, 25.572], [0.755, 0.205, 21.976], [4.167, 1.33, 25.568], [2.418, 4.099, 23.81], [9.417, 1.378, 23.616], [5.918, 7.875, 25.196], [9.416, 7.876, 25.196], [0.691, 5.231, 21.98], [4.36, 3.815, 17.915], [9.986, 6.258, 14.766], [5.984, 0.783, 20.198], [4.453, 0.728, 17.166], [9.87, 3.844, 19.141], [2.022, 2.469, 16.937], [1.176, 10.106, 15.977], [8.001, 6.878, 16.019], [7.857, 5.349, 22.061], [2.702, 5.135, 16.202], [2.292, 3.216, 19.847], [2.801, 8.29, 17.218], [3.348, 3.629, 16.499], [0.463, 8.96, 18.218], [5.758, 5.305, 15.637], [5.754, 6.932, 17.865], [3.588, 2.074, 12.324], [9.316, 9.447, 20.719], [5.761, 0.561, 18.212], [0.582, 7.51, 15.934], [7.132, 0.023, 17.384], [6.766, 5.978, 16.802], [5.214, 9.439, 19.069], [2.283, 6.697, 21.414], [8.015, 2.747, 14.624], [8.306, 2.649, 18.195], [9.325, 1.539, 14.537]]}, "structure_after_r2SCAN": {"cell_angstrom": [10.5, 10.5, 31.0], "elements": "Si Si Si Si O Si O O O O O O O O Si O Si O O O O Si Si O Si O Si Si O Si O Si O O Si O O Si Si O Si O O O Si O Si O O O O O O O O Si O O O Si O O O O O O Si O O O Si O O O O Hf Hf Hf O O Hf O Hf O Hf O O Hf O O Hf Hf O O Hf Hf O O Hf Hf O O O O Hf O O Hf O Hf O O Hf O O O O O O O Hf O O O O Hf Hf O O O O O Hf Hf O O O O O O O O Hf Hf O O Yb O O O O O O O O O O Tc O O O Yb O Tc O O Tc O Yb Tc Yb O", "tags": "1011010101001010100110011001000000101001000111001101111100101101010111101222222221111221111221211111112211122121212122121112112122111222121222221111111111111111111111111111", "positions_angstrom": [[5.116, 9.866, 11.971], [0.029, 0.477, 6.365], [0.825, 8.652, 16.707], [1.343, 1.004, 9.987], [0.359, 4.674, 5.726], [9.282, 2.423, 11.062], [9.82, 3.483, 7.748], [8.42, 1.2, 11.687], [0.684, 6.24, 7.936], [6.743, 9.598, 11.986], [0.181, 1.954, 5.714], [3.672, 9.9, 8.017], [10.166, 7.593, 10.222], [10.15, 7.222, 5.737], [4.428, 3.968, 9.641], [7.643, 7.976, 5.815], [10.282, 6.234, 9.304], [6.54, 6.491, 7.613], [8.519, 3.264, 5.445], [4.791, 10.225, 10.405], [1.351, 8.464, 12.189], [5.299, 6.483, 8.625], [2.772, 0.63, 7.416], [0.207, 7.942, 21.468], [8.168, 10.112, 11.408], [7.267, 3.893, 7.667], [9.726, 9.904, 8.886], [2.002, 5.073, 10.986], [4.418, 3.445, 8.116], [9.18, 8.419, 6.242], [9.658, 9.838, 5.566], [4.358, 3.107, 6.546], [4.987, 6.878, 5.534], [2.139, 1.494, 8.644], [0.646, 3.516, 13.205], [1.559, 10.446, 6.574], [4.141, 8.554, 12.321], [0.732, 6.16, 6.306], [6.57, 6.749, 6.025], [5.256, 7.992, 9.204], [3.713, 6.039, 6.197], [9.44, 8.628, 7.86], [3.912, 6.239, 7.801], [4.717, 2.983, 10.86], [4.15, 9.161, 9.364], [2.715, 6.357, 11.66], [8.556, 4.02, 8.622], [9.779, 0.637, 7.81], [4.75, 0.563, 12.958], [9.865, 6.811, 12.774], [2.232, 6.563, 5.804], [0.129, 2.036, 10.299], [5.393, 5.305, 9.724], [9.349, 9.281, 12.139], [8.364, 3.252, 10.034], [10.319, 8.014, 11.818], [7.074, 5.351, 5.374], [8.817, 5.601, 8.945], [9.742, 3.297, 12.389], [9.993, 3.36, 6.137], [0.525, 5.252, 10.39], [2.294, 0.942, 11.25], [3.708, 4.437, 5.849], [0.603, 10.059, 9.713], [3.584, 1.677, 6.457], [1.887, 3.956, 12.222], [7.146, 3.866, 6.043], [2.883, 4.452, 9.834], [2.858, 8.442, 10.042], [8.396, 9.961, 9.811], [2.784, 7.988, 11.593], [5.812, 2.971, 5.812], [1.247, 2.114, 13.85], [0.198, 6.507, 25.356], [7.201, 6.507, 25.349], [3.701, 10.388, 23.879], [5.45, 2.553, 24.979], [7.2, 10.39, 23.88], [5.45, 4.023, 23.586], [8.952, 6.552, 23.394], [8.949, 2.552, 24.986], [1.345, 0.698, 19.559], [1.741, 1.685, 21.275], [6.726, 7.885, 21.439], [0.282, 1.363, 15.423], [5.451, 6.551, 23.394], [8.951, 4.024, 23.595], [3.451, 7.69, 18.604], [8.89, 6.201, 20.083], [5.515, 4.203, 20.328], [9.079, 4.362, 20.895], [7.201, 5.138, 23.876], [7.196, 3.7, 25.406], [-0.155, 2.512, 21.077], [0.2, 5.14, 23.882], [5.589, 6.093, 21.34], [3.694, 2.504, 21.27], [3.769, 3.072, 15.002], [0.402, 9.373, 19.958], [3.551, 4.133, 19.912], [0.375, 4.467, 14.456], [6.964, 0.195, 21.832], [1.947, 1.304, 23.397], [1.949, 9.276, 23.595], [0.219, 2.298, 18.743], [6.881, 2.388, 15.888], [9.693, 2.109, 16.926], [0.198, 10.39, 23.882], [5.452, 1.3, 23.396], [5.718, 2.124, 21.41], [1.946, 6.554, 23.398], [2.119, 8.354, 19.884], [3.7, 5.139, 23.878], [6.62, 2.662, 13.181], [3.702, 6.505, 25.352], [5.77, 2.156, 18.208], [8.949, 9.275, 23.59], [3.701, 3.698, 25.405], [3.797, 10.268, 21.815], [5.451, 9.272, 23.59], [8.848, 0.896, 21.187], [4.467, 7.536, 20.54], [3.653, 5.297, 21.746], [0.2, 1.258, 25.357], [7.099, 4.674, 17.538], [8.746, 7.551, 21.431], [1.95, 2.552, 24.982], [2.81, 5.864, 19.251], [7.199, 8.949, 25.407], [0.197, 8.95, 25.407], [7.643, 2.663, 21.085], [9.049, 1.178, 19.213], [5.326, 9.383, 20.965], [1.949, 7.803, 24.983], [3.701, 8.947, 25.406], [0.2, 3.7, 25.409], [8.19, 4.38, 14.655], [7.2, 1.257, 25.356], [0.288, 0.161, 21.786], [3.699, 1.256, 25.351], [1.95, 4.025, 23.593], [8.949, 1.303, 23.4], [5.45, 7.801, 24.979], [8.949, 7.801, 24.98], [0.22, 5.148, 21.786], [3.918, 3.736, 17.787], [9.668, 6.176, 14.659], [5.543, 0.734, 19.99], [3.913, 0.624, 17.071], [9.377, 3.788, 18.981], [1.604, 2.521, 16.796], [0.785, 10.094, 15.884], [7.614, 6.852, 15.892], [7.37, 5.263, 21.867], [2.392, 5.177, 16.079], [1.809, 3.187, 19.699], [2.383, 8.278, 17.101], [2.937, 3.637, 16.356], [0.03, 8.946, 18.1], [5.429, 5.264, 15.425], [5.316, 6.853, 17.678], [3.55, 2.101, 12.298], [8.88, 9.393, 20.527], [5.289, 0.475, 18.014], [0.154, 7.49, 15.861], [6.584, -0.13, 17.134], [6.373, 5.94, 16.627], [4.779, 9.342, 18.897], [1.802, 6.613, 21.209], [7.705, 2.75, 14.429], [7.873, 2.604, 17.966], [9.0, 1.539, 14.395]]}, "run_times": ["melt and quench of 2 cells with the learned potential PET-MAD, 64 runs (172 atoms): 3,918 to 6,129 s each on 4 vCPUs (AMD EPYC).", "r²SCAN relaxation in VASP, 125 runs (172 atoms): 1,512 to 23,569 s each on 16 vCPUs (AMD EPYC, Intel Xeon).", "HSE06 single point in VASP, 4 runs (172 atoms): 1,584 to 2,868 s each on 16 vCPUs (AMD EPYC).", "r²SCAN relaxation in VASP, with no result as it passed its time limit, 2 runs: 24,004 s each on 16 vCPUs (AMD EPYC)."]}